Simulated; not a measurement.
{"formula": "HfO2", "space_group": "P4_2/nmc", "property": "phonon-limited carrier mobility", "of": {"carriers": "electrons"}, "method": {"name": "Iterated Boltzmann equation with all phonons and electron–phonon matrix elements in PBEsol at the structure given, dipoles and quadrupoles included, on bands that our own script fitted to HSE06's, without spin–orbit coupling", "program": "ABINIT 10.8.3, and our DFT code for HSE06's bands", "known_error": "It leaves out defects and polarons, and in our tests on oxides of early transition metals, for KTaO₃'s and anatase's electrons, it gave five and eight times the measured mobilities."}, "notes": ["The conductivity mass is the harmonic mean over three axes.", "In an oxide whose conduction band is made of d states, as this one's may be, the electrons drag a distortion of the lattice along. This calculation leaves that out, and gave two such oxides five and eight times their measured mobilities.", "Values without an axis are means over directions.", "The acoustic phonons' share is that of the resistivity's mean over directions, on the coarser mesh of wavevectors.", "The remaining notes are on the crystal's structure and ground state.", "The gap in r²SCAN is typically 20 to 30% too narrow, by our tests."], "caution": "Some of these results are doubtful; see the notes after them.", "structure": {"origin_choice": 2, "cell": {"a": 3.577, "c": 5.202}, "sites": [["Hf", "2a", 0.75, 0.25, 0.75], ["O", "4d", 0.25, 0.25, 0.0539]], "relaxed_in": "r²SCAN", "starting_structure": "a calculated one from the Materials Project"}, "values": {"drift_mobility_300K_cm2_per_V_s": 21, "drift_mobility_by_axis_300K_cm2_per_V_s": {"a": 23, "c": 19}, "weighted_mobility_300K_cm2_per_V_s": 20, "diffusion_coefficient_300K_cm2_per_s": 0.54, "momentum_relaxation_time_300K_fs": 11, "acoustic_branches_share_of_resistance_to_nearest_5_percent": 5, "conductivity_mass_300K_in_electron_masses": 0.91, "conductivity_mass_by_axis_300K_in_electron_masses": {"a": 0.86, "c": 1.0}, "density_of_states_mass_of_all_valleys_300K_in_electron_masses": 0.95, "effective_density_of_states_300K_1e19_per_cm3": 2.3, "modelled_seebeck_coefficient_at_1e18_per_cm3_300K_microvolt_per_K": -460, "modelled_highest_power_factor_300K_microwatt_per_cm_K2": 3.2, "electronic_permittivity": 4.4, "static_permittivity": null, "highest_phonon_energy_meV": 91}, "ground_state": {"method": "r²SCAN", "program": "our DFT code", "energy_above_hull_meV_per_atom": 48, "magnetic_order": "none"}, "notes_on_the_results": {"notes": ["The electrons lie in one valley at Γ. The band's next minimum is 0.42 eV further from the gap, in eight valleys near k = (0.46, 0, 0.05) in the cell's reciprocal vectors. The band nearest the gap holds 89% of the electrons, and the next bands hold the rest. The valleys' places and number are PBEsol's.", "The permittivities are PBEsol's, with its gap widened by 1.73 eV, as much as HSE06 widens it between PBEsol's edges. 1/ε∞ − 1/ε₀, together with the polar phonons' energy, sets how strongly those of long wavelength scatter. At shorter wavelengths the scattering keeps more of PBEsol's own screening.", "The Seebeck coefficient and the power factor are from a model with these carriers alone, in which the conductivity is a power of the energy, fitted to the Boltzmann equation's solution. The power factor is the highest within the doping that the model covers, at about 4 × 10¹⁹ per cm³. The model leaves out scattering by dopants, screening by their carriers, and phonon drag. In our tests on 19 samples of seven crystals, within the doping that it covers, it gave 0.3 to 1.4 times the measured Seebeck coefficients, and typically 0.8 times. It gave 1.2 to 6 times four measured power factors. Whether a crystal with so wide a gap can be doped that far isn't calculated. With a third as many wavevectors the power factor is 9% higher.", "With PBEsol's own bands (conductivity mass 0.93 mₑ) and electronic permittivity (5.0), the mobility would be about the same. With a third as many wavevectors for the carriers, the mobility is 6% higher. That is for the mean. The coarser mesh gives 24 in the basal plane and 20 along c.", "The static permittivity comes out at about 180, and is too unsure to be among the values.", "So large a static permittivity rests on soft harmonic phonons, in a functional that didn't relax the structure, and may be far off. Seven such crystals got 0.5 to 4.7 times their measured values, and typically 1.2 times.", "The remaining notes are on the crystal's structure and ground state.", "The crystal lies 48 meV per atom above another structure of this formula, a measured one (COD 1528988) in space group P2_1/c."]}, "run_times": {"this_property": ["ABINIT, PBEsol search for band valleys with its ground state (6 atoms): 3.2 min on 32 vCPUs (AMD EPYC).", "ABINIT, PBEsol DFPT electron–phonon coupling with its ground state and iterative Boltzmann mobilities (6 atoms, 75-point q-mesh, k-meshes up to 54×54×34 near the band edge): 46 min on 60 vCPUs (AMD EPYC)."]}}